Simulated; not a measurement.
{"formula": "Bi2Mo3O12", "space_group": "P2_1/c", "property": "point defect", "of": {"defect": "interstitial Mo"}, "method": {"name": "HSE06 supercell at one k-point, with the atoms held where r²SCAN left them after a search in PBEsol, and corrected for its size", "program": "VASP 6.6.1, with our DFT code for the band gap and the permittivities, and pydefect 0.10.1 for the correction", "known_error": "This sort of defect wasn't checked systematically, but donors' levels deeper than 0.1 eV were 0.3 eV from measured ones on average, and anion vacancies' 0.5 eV."}, "notes": ["Charges from +6 to 0 were calculated, in a supercell of 136 atoms whose images lie 12.0 Å apart. There, at one mean-value k-point, away from Γ, VASP relaxed 23 defect structures with PBEsol, and then, with r²SCAN, the best at each charge that the defect held. A relaxation stops, often at its first step in the second functional, once it is predicted to gain under 4 meV more in the first or 8 meV in the second, and that gain is counted. One that runs out of steps may have up to 50 meV left. The size correction (after Kumagai and Oba) uses a static permittivity of 18 to 37 by axis.", "Each charge's spin was chosen in PBEsol, at a k-point that splits degenerate levels, so a higher one may be the true one. Only its likeliest places were calculated, so a lower one may have been missed. Only the nearest neighbours are listed, so longer bonds may be left out.", "In such a compound of Bi and Mo, HSE06's gap may be too wide as well as too narrow, and the levels' depths err with it.", "The remaining notes are on the crystal's structure and ground state.", "With spin–orbit coupling a gap in r²SCAN is usually too narrow, so it needn't be nearer the real one than the gap without."], "caution": "Some of these results are doubtful; see the notes after them.", "values": {"host_band_gap_eV": 3.68, "stable_charges": null, "transition_levels": [{"charges": "+6/+5", "above_valence_band_eV": 1.34, "below_conduction_band_eV": 2.34}, {"charges": "+5/+3", "above_valence_band_eV": null, "below_conduction_band_eV": null}, {"charges": "+3/+2", "above_valence_band_eV": 2.6, "below_conduction_band_eV": 1.08}, {"charges": "+2/+1", "above_valence_band_eV": 3.3, "below_conduction_band_eV": 0.38}, {"charges": "+1/0", "above_valence_band_eV": null, "below_conduction_band_eV": null}]}, "structure": {"cell": {"a": 7.709, "b": 11.463, "c": 11.951, "beta": 114.61}, "sites": [["Bi", "4e", 0.09, 0.1294, 0.4181], ["Bi", "4e", 0.2634, 0.6329, 0.7562], ["Mo", "4e", 0.0435, 0.6139, 0.4191], ["Mo", "4e", 0.2601, 0.1321, 0.8006], ["Mo", "4e", 0.4241, 0.6501, 0.1073], ["O", "4e", 0.0444, 0.2087, 0.8007], ["O", "4e", 0.0606, 0.0542, 0.2394], ["O", "4e", 0.1276, 0.2108, 0.0783], ["O", "4e", 0.1345, 0.5493, 0.5777], ["O", "4e", 0.1564, 0.0584, 0.6603], ["O", "4e", 0.2219, 0.6962, 0.1489], ["O", "4e", 0.2319, 0.7043, 0.4328], ["O", "4e", 0.2962, 0.5606, 0.9791], ["O", "4e", 0.3035, 0.0289, 0.9111], ["O", "4e", 0.3754, 0.2069, 0.4284], ["O", "4e", 0.4568, 0.0503, 0.2799], ["O", "4e", 0.4881, 0.185, 0.7973]], "relaxed_in": "r²SCAN", "starting_structure": "a calculated one from the Materials Project"}, "ground_state": {"method": "r²SCAN", "program": "our DFT code", "energy_above_hull_meV_per_atom": 0, "magnetic_order": "none"}, "notes_on_the_results": {"notes": ["VASP then ran HSE06 on seven of the defect's structures and on the perfect cell, with the atoms held. Those are the states that were stable in r²SCAN or might become so, and the hybrid hasn't tested any other charge. The valence-band top is the perfect cell's highest level, moved by r²SCAN's step from its k-point to the true top, and the gap of 3.7 eV is HSE06's by our DFT code. These values leave out spin–orbit coupling, which narrows the ground state's gap by 0.17 eV.", "At a charge of +4 it was run only without spin, between two states that have spin. So a lower state there may have been missed, and the level that skips it isn't settled.", "As the Fermi level rises through the gap, the defect's charge seems to go from +6 to +5, then +3, then +2, then +1, then 0. (+6/+5) lies 1.34 eV above the valence-band top and 2.34 eV below the conduction-band bottom. (+5/+3) isn't settled, and came out 2.30 eV above the valence-band top and 1.38 eV below the conduction-band bottom. It takes more than one electron at once, but there the charge +4 lies 0.10 eV higher, so near that a negative U isn't shown. (+3/+2) lies 2.60 eV above the valence-band top and 1.08 eV below the conduction-band bottom. (+2/+1) lies 3.30 eV above the valence-band top and 0.38 eV below the conduction-band bottom. (+1/0) isn't settled: at a charge of 0, a further electron may well be held like the one before it, but this method can't show by how much. It isn't known whether the defect can turn negative.", "Counting from the valence-band top, the study from r²SCAN's energies, in the same gap, has (+6/+5) at 1.46 eV; (+5/+3) at 2.30 eV; (+3/+2) at 2.58 eV; (+2/+1) at 2.97 eV; (+1/0) at 3.31 eV.", "At a charge of +3, with one unpaired electron and 78% of the atoms' spin on one Mo, it has 4 O at 1.69 to 2.03 Å, and one O atom has moved 1.3 Å towards it. At a charge of +5, with one unpaired electron and 77% of the atoms' spin on one Mo, it has 5 O at 1.72 to 2.08 Å, and 2 O atoms have moved 1.5 to 1.6 Å towards it. At a charge of +2, with two unpaired electrons and 72% of the atoms' spin on one Mo, it has 6 O at 2.05 to 2.20 Å, and 2 O atoms have moved 1.0 to 1.2 Å towards it. At a charge of +6, it has 6 O at 1.76 to 2.14 Å, and 2 O atoms have moved 1.6 to 1.7 Å towards it. At a charge of +1, with one unpaired electron and 56% of the atoms' spin on one Mo, it has 5 O at 1.95 to 2.08 Å, and one O atom has moved 0.9 Å towards it.", "At a charge of +6, HSE06 leaves a force of 1.9 eV/Å, net of any in the perfect cell, on an atom, so that state might gain up to some tenths of an eV by relaxing.", "Where Mo has a partly filled d or f shell, its levels are less sure, since its structures and spins are r²SCAN's, and a hybrid too can misplace such a shell. At a charge of +6 the correction for the cell's size is 2.6 eV. It takes the charge as a point, and hasn't been tested here at so high a charge, so what rests on that state is less sure than usual.", "These further numbers aren't settled. By HSE06's own states, at +6, +5, +4, +3, +2, +1 and 0, (+1/0) lies 0.05 eV inside the conduction band.", "Another form of this crystal is 1 meV per atom lower, so this one may be unstable to a distortion that this supercell can't hold.", "The remaining notes are on the crystal's structure and ground state.", "The ground state's band edges weren't searched for again with spin–orbit coupling, so its gap with that may be too wide.", "Without spin–orbit coupling, a wide gap in r²SCAN of an oxide of Bi is typically within about 10% of the measured edge of absorption."]}, "run_times": {"this_property": ["Our DFT code, r²SCAN single point (68 atoms, 12 k-points): 19 s on 16 vCPUs (AMD EPYC).", "Our DFT code, HSE06 single point with band energies (68 atoms, 6 k-points, bands at 3 k-points): 7.0 min on 32 vCPUs (AMD EPYC).", "Our DFT code, r²SCAN single point with band energies (68 atoms, 24 k-points, bands at 4 k-points): 31 s on 16 vCPUs (AMD EPYC).", "Our DFT code, r²SCAN DFPT Γ-point phonons, permittivity and Born charges with their ground state (68 atoms, 20 k-points, further k-points of its own for the field's response): 13 min on 16 vCPUs (AMD EPYC).", "pydefect, finite-size charge corrections, 33 runs: 2 to 4 s each on 4 vCPUs, summing to 1.7 min.", "Its runs, timed or not, include those on the perfect crystal, and the semilocal search for the defect's structures."]}}